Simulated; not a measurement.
{"formula": "Sr2Pd3AuSn4", "space_group": "P-4m2", "property": "Mössbauer parameters", "of": {"nucleus": "197Au"}, "method": {"name": "r²SCAN", "program": "dft", "known_error": "Those of linear gold(I) were 11 to 38% too small, and those of square-planar gold(III) up to 1.9 mm/s off, most of all where the measured one is near zero."}, "notes": ["Spin–orbit coupling is left out, which can move the gradients at and beside Au and Sn. In our tests it moved some heavy elements' by next to nothing, and Bi's in Bi₂Se₃ by over half.", "The line was fitted to shifts from −1.47 to +2.45 mm/s, so one outside that range may be further off."], "values": {"sites": {"Au": {"isomer_shift_mm_per_s": null, "quadrupole_splitting_mm_per_s": 0.44, "Vzz_1e21_V_per_m2": 4.19, "asymmetry": 0, "Vzz_axis": "along c"}}}, "structure": {"cell": {"a": 4.665, "c": 10.871}, "sites": [["Sr", "2g", 0, 0.5, 0.2458], ["Pd", "1a", 0, 0, 0], ["Pd", "2g", 0, 0.5, 0.627], ["Au", "1b", 0.5, 0.5, 0], ["Sn", "1c", 0.5, 0.5, 0.5], ["Sn", "1d", 0, 0, 0.5], ["Sn", "2g", 0, 0.5, 0.8714]], "relaxed_in": "r²SCAN", "starting_structure": "a calculated one from the Alexandria database"}, "ground_state": {"method": "r²SCAN", "program": "dft", "energy_above_hull_meV_per_atom": 13, "magnetic_order": "none"}, "notes_on_the_results": {"notes": ["The parameters are for atoms at rest. Velocities are for the γ ray of 77.3 keV. The splitting has the sign of eQVzz, for the ground level's tabulated quadrupole moment Q of +547 mb (Stone, IAEA, INDC(NDS)-0833, 2021).", "At Au the isomer shift comes out as +3.17 mm/s.", "By Löwdin's projections in the DFT code, Au's d orbitals hold 9.63 electrons, and dxy + dx²−y² − (dxz + dyz)/2 − dz² is −0.01, with z along the axis of Vzz. These counts move charge from anions to cations, so they compare only between sites with like neighbours, and to about 0.03 electron. A positive imbalance makes Vzz more positive, but uneven p orbitals, which aren't counted, often outweigh it.", "The isomer shift is against a source in Pt, from the density at the nucleus by a straight line that is fitted to the measured shifts of 12 sites. It misses those by nearly a fifth of their range, so the shift isn't given as a value."]}, "run_times": {"this_property": ["r²SCAN single point with electric field gradients (10 atoms, 1,620 k-points): 3.3 min on 4 vCPUs (Intel Xeon).", "r²SCAN single point with electric field gradients on a coarser k-mesh as a check (10 atoms, 768 k-points): 86 s on 4 vCPUs (Intel Xeon).", "r²SCAN single point (10 atoms, 384 k-points): 37 s on 4 vCPUs (AMD EPYC).", "Together these used 21 vCPU-minutes."]}}